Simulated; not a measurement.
{"formula": "Ca3Pt2Sn4", "space_group": "C2/m", "property": "relaxed structure and formation energy", "method": {"name": "r²SCAN", "program": "our DFT code", "known_error": "On alloys and other crystals with few anions or none in our tests, it missed measured formation enthalpies by 0.05 eV per atom and volumes by 1.5% on average. Its competing phases and elements may have used any of our builds. Put on one zero, their energies agreed within 0.13 meV per atom in nine of ten, but about one magnetic run in fifty ended in another state."}, "notes": ["A learned potential took the relaxation's first steps, and DFT finished it. No distortion of lower symmetry was looked for, except any that an order of spins or orbitals brings, so the crystal may be unstable against one.", "The values with spin–orbit coupling rest on a further run, with no atom moved. All the others leave it out. In our tests on six compounds, our DFT code and VASP differed by 0.01 eV per atom on average in the coupling's effect on the formation energy.", "The hull is built from a list of measured and predicted phases of these elements, in the same method. Most of those were relaxed by a learned potential and then loosely by DFT, which in a few left the potential's cell as it was.", "In our tests the cohesive energies of 22 transition metals missed by 0.4 eV per atom on average, and a compound carries its elements' errors in proportion.", "The states at the Fermi level are averaged over about 0.1 eV.", "A label such as Ca1 counts that element's sites, in the structure's order.", "The formation energy is relative to fcc Ca, fcc Pt and grey Sn.", "Our list of phases has no other structure of this formula, so none was compared.", "r²SCAN puts grey tin, the reference for Sn, about 0.1 eV per atom too far below white tin, the metal (against the real difference in Mehl et al., arXiv:2010.07168). So a metal's formation energy can be about 0.1 eV too high for each Sn atom, as our fit to measured intermetallics also finds, with a wide scatter. That changes its energy above the hull only where elemental Sn is a competing phase."], "values": {"formation_energy_eV_per_atom": -0.804, "energy_above_hull_meV_per_atom": 46, "cohesive_energy_eV_per_atom": 4.21, "band_gap_eV": 0.0, "states_at_fermi_level_per_eV_per_atom": 0.38, "unenhanced_sommerfeld_coefficient_mJ_per_K2_per_mol_of_atoms": 0.9, "density_g_per_cm3": 7.23, "volume_Å3_per_atom": 25.15, "magnetic_order": "none", "formation_energy_with_spin_orbit_eV_per_atom": -0.79, "band_gap_with_spin_orbit_eV": 0.0, "states_at_fermi_level_with_spin_orbit_per_eV_per_atom": 0.39, "dimensions_of_bonding": 3, "is_polar": false, "nearest_neighbours_Å": {"Pt–Sn": 2.6, "Ca–Pt": 3.12, "Ca–Sn": 3.26}, "neighbours": {"Ca1": "8 Sn (4 at 3.26, 2 at 3.41 and 2 at 3.66 Å) and 4 Pt at 3.82 Å", "Ca2": "4 Pt (1 at 3.12, 1 at 3.36 and 2 at 3.38 Å), 8 Sn at 3.31 to 3.44 Å and 1 Ca at 3.66 Å", "Pt": "4 Sn (1 at 2.60, 2 at 2.64 and 1 at 2.81 Å) and 6 Ca (4 at 3.12 to 3.38 and 2 at 3.82 Å)", "Sn1": "3 Pt (2 at 2.64 and 1 at 2.81 Å), 1 Sn at 3.15 Å and 6 Ca at 3.33 to 3.66 Å", "Sn2": "1 Pt at 2.60 Å, 2 Sn at 2.92 Å and 6 Ca at 3.26 to 3.41 Å"}, "shortest_distances_of_other_pairs_Å": {"Pt–Pt": 3.9}, "lowest_mixture_of_other_formulas": [{"formula": "CaPtSn", "space_group": "Pnma", "share_of_atoms": 0.667, "formation_energy_eV_per_atom": -1.0, "structure_is_from": "the Materials Project"}, {"formula": "CaSn2", "space_group": "R-3m", "share_of_atoms": 0.333, "formation_energy_eV_per_atom": -0.548, "structure_is_by_analogy": true}], "energy_above_that_mixture_meV_per_atom": 46}, "structure": {"cell": {"a": 11.034, "b": 4.752, "c": 9.063, "beta": 107.72}, "sites": [["Ca", "2a", 0, 0, 0], ["Ca", "4i", 0.3745, 0, 0.3133], ["Pt", "4i", 0.3389, 0, 0.669], ["Sn", "4i", 0.1105, 0, 0.4238], ["Sn", "4i", 0.2873, 0, 0.9305]], "relaxed_in": "r²SCAN", "before_relaxation": {"source": "a calculated one from the Alexandria database", "space_group": "C2/m", "cell": {"a": 11.032, "b": 4.821, "c": 9.084, "beta": 108.17}, "sites": [["Ca", "2a", 0, 0, 0], ["Ca", "4i", 0.3726, 0, 0.3146], ["Pt", "4i", 0.3412, 0, 0.6693], ["Sn", "4i", 0.108, 0, 0.421], ["Sn", "4i", 0.2865, 0, 0.9306]]}}, "notes_on_the_results": {"notes": ["The relaxed crystal is itself among the listed phases, one from Alexandria.", "No moments survive from a start with parallel spins."]}, "run_times": {"relaxation_and_ground_state": ["The learned potential PET-MAD, first guess at the structure, which DFT may not use (9 atoms): 10 s on 4 vCPUs (AMD EPYC).", "Our DFT code, r²SCAN single point, 2 runs (9 atoms): 14 s (180 k-points, light settings) and 19 s (50 k-points, spin-polarised) on 4 vCPUs (AMD EPYC).", "Our DFT code, r²SCAN single point, 2 runs (9 atoms): 10 s (180 k-points, spin-polarised, light settings) and 14 s (450 k-points) on 16 vCPUs (AMD EPYC).", "Our DFT code, r²SCAN relaxation (9 atoms, 192 k-points, 5 steps): 15 s on 16 vCPUs (AMD EPYC).", "Our DFT code, r²SCAN single point with band energies (9 atoms, 240 k-points, bands at 264 k-points): 19 s on 16 vCPUs (AMD EPYC).", "Our DFT code, r²SCAN single point with density of states (9 atoms, 100 k-points, 800-point k-mesh for the density of states): 14 s on 16 vCPUs (AMD EPYC).", "Our DFT code, r²SCAN+SOC single point with density of states (9 atoms, 100 k-points, 800-point k-mesh for the density of states): 1.9 min on 16 vCPUs (AMD EPYC).", "Together these used 52 vCPU-minutes."]}}